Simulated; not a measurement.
{"formula": "ScGe0.733Si0.267", "space_group": "Cmcm", "property": "random alloy", "of": {"alloy": "ScGe1-xSix", "x": 0.267}, "method": {"name": "r²SCAN on a special quasirandom cell of 60 atoms, at 0 K and without the entropy of mixing", "program": "The DFT code, and icet 4.0 for the arrangement", "known_error": "We have no test on such alloys, and in our tests on six alloys of two metals, the mixing energy missed the measured or fitted one by 17 meV per atom on average, and by 48 in Cu–Au."}, "notes": ["Neither end member was found to have moments, and the cell was calculated without spin.", "The distances are means over each shared site's 9 nearest atoms.", "Our list of phases has no other structure of this formula, so none was compared."], "structure": {"cell": {"a": 4.011, "b": 10.026, "c": 3.737}, "sites": [["Sc", "4c", 0, 0.1372, 0.25], [{"Ge": 0.733, "Si": 0.267}, "4c", 0, 0.4128, 0.25]], "relaxed_in": "r²SCAN", "starting_structure": "one between the relaxed ScGe and ScSi, both begun in the structure of ScGe, which is a calculated one from the Materials Project"}, "values": {"mixing_energy_meV_per_atom": 4.2, "interaction_parameter_eV_per_shared_site": 0.043, "formation_energy_eV_per_atom": -0.884, "density_g_per_cm3": 4.67, "volume_Å3_per_atom": 18.79, "volume_above_vegards_law_percent": 0.0, "mean_nearest_neighbour_distances_Å": {"Sc–Ge": 2.85, "Sc–Si": 2.84, "Ge–Ge": 2.6, "Ge–Si": 2.53, "Si–Si": 2.46}}, "ground_state": {"method": "r²SCAN", "program": "dft", "energy_above_hull_meV_per_atom": 4}, "notes_on_the_results": {"notes": ["The mixing energy takes the end members on the cell's own k-points, and would be 4.4 meV per atom with them on their usual meshes. In our tests on small cells of metals, the k-points left errors of up to 4 meV per atom in the mixing energy.", "The structure is the supercell's average, in ScGe's symmetry, and the atoms lie up to 0.06 Å from its sites. A learned potential took the relaxation's first steps, and DFT finished it.", "The formation energy is relative to hcp Sc (ferromagnetic in r²SCAN, unlike the real metal; the moments lower it by about 40 meV per atom), diamond Ge and diamond Si."]}, "run_times": {"this_property": ["r²SCAN single point, 15 runs: from 2 s (4 atoms, 540 k-points, light settings) to 23 s (8 atoms, 224 k-points, spin-polarised, light settings) on 4 vCPUs, summing to 2.9 min.", "r²SCAN single point, 4 runs: from 7 s (4 atoms, 1,350 k-points) to 4.7 min (60 atoms, 90 k-points) on 16 vCPUs, summing to 5.4 min.", "r²SCAN relaxation, 2 runs (4 atoms, 480 k-points): 17 s (7 steps) and 31 s (5 steps) on 4 vCPUs (AMD EPYC).", "r²SCAN relaxation, 3 runs: from 31 s (4 atoms, 2,880 k-points, 6 steps) to 13 min (60 atoms, 48 k-points, 5 steps) on 16 vCPUs, summing to 14 min.", "r²SCAN single point with band energies, 2 runs (4 atoms): 7 s (560 k-points, bands at 491 k-points) and 14 s (576 k-points, bands at 462 k-points) on 4 vCPUs (AMD EPYC).", "The learned potential PET-MAD, first guess at the structure, which DFT may not use (4 atoms): 10 s on 4 vCPUs (Intel Xeon).", "The learned potential PET-MAD, relaxations of the shaken end members, with the choice of their supercell (60 atoms): 28 s on 4 vCPUs (Intel Xeon).", "icet and the learned potential PET-MAD, search for a special quasirandom structure, and its relaxation to start DFT from (60 atoms): 22 s on 4 vCPUs (Intel Xeon).", "Together these used 5.5 vCPU-hours.", "Its runs, timed or not, include those on its pure end members."]}}